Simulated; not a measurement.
{"formula": "SnTe", "space_group": "Pnma", "property": "Seebeck coefficient against doping and temperature", "of": {"carriers": "electrons"}, "method": {"name": "Boltzmann equation at a constant relaxation time, on HSE06's bands with spin–orbit coupling, as our own script fitted them to its levels and r²SCAN's", "program": "The DFT code and BoltzTraP2 26.3.1", "known_error": "In our tests on 16 doped crystals with gaps under 1 eV in r²SCAN, it missed 66 measured coefficients by 20 μV/K in the median, and nine in ten by under 70. Our checks add no k-points between the lines that a note describes, so a value can occasionally be off by several times what they show, above all where many bands cross near an edge, as in a supercell."}, "notes": ["The undoped values hang on the gap, and the coefficient above all on the assumption that electrons and holes have the same relaxation time. At 300 K they hold only for a perfect crystal, since a real one's defects can outnumber so few carriers.", "Each mass is that of one parabolic band with as many electrons and the same conductivity or Seebeck coefficient. Those are of the electrons alone, and count the undoped crystal's own among them.", "While one sign of carrier conducts, the coefficient depends on how the relaxation time changes with energy, and not on its length. The second set of values has scattering in proportion to the density of states, which in doped crystals missed measurements by more, nearly always falling short, and sometimes had the wrong sign.", "Doping only moves the Fermi level in the static crystal's bands, which is crude at 10²¹ per cm³. Phonon drag and polarons are left out, and whether the crystal can be so doped or so heated isn't calculated."], "caution": "Some of these results are doubtful; see the notes after them.", "values": {"net_doping_per_cm3": [1e+18, 1e+19, 1e+20, 1e+21], "seebeck_coefficient_microvolt_per_K": {"300 K": [-428, null, -66, -32], "600 K": [-297, -301, -124, -57], "900 K": [-128, -267, -176, -79]}, "seebeck_coefficient_with_scattering_by_density_of_states_microvolt_per_K": {"300 K": [-404, null, null, -5], "600 K": [-238, -270, null, 4], "900 K": [-92, -217, -117, 3]}, "seebeck_coefficient_by_axis_microvolt_per_K": {"a": {"300 K": [null, null, -66, -28], "600 K": [-446, -304, -122, -49], "900 K": [-362, -332, -171, -68]}, "b": {"300 K": [-425, -230, -64, -49], "600 K": [156, -275, -126, -88], "900 K": [262, 24, -192, -122]}, "c": {"300 K": [-433, -241, -81, -47], "600 K": [221, -292, -158, -85], "900 K": [242, 4, -233, -120]}}, "conductivity_over_relaxation_time_1e18_per_ohm_m_s": {"300 K": [null, null, 15, 110], "600 K": [0.26, 1.5, 15, 100], "900 K": [1.2, 1.9, 14, 98]}, "conductivity_over_relaxation_time_by_axis_1e18_per_ohm_m_s": {"a": {"300 K": [null, null, 41, 250], "600 K": [0.6, 4.1, 39, 240], "900 K": [2.2, 4.6, 36, 230]}, "b": {"300 K": [0.03, 0.3, 2.8, 31], "600 K": [0.1, 0.3, 2.7, 30], "900 K": [0.74, 0.59, 2.7, 30]}, "c": {"300 K": [0.017, 0.17, 1.9, 38], "600 K": [0.083, 0.19, 2.0, 36], "900 K": [0.6, 0.46, 2.3, 34]}}, "undoped_seebeck_coefficient_microvolt_per_K": {"300 K": null, "600 K": -104, "900 K": -97}, "undoped_seebeck_coefficient_with_scattering_by_density_of_states_microvolt_per_K": {"300 K": null, "600 K": null, "900 K": -66}, "undoped_seebeck_coefficient_by_axis_microvolt_per_K": {"a": {"300 K": null, "600 K": -443, "900 K": -361}, "b": {"300 K": 532, "600 K": 345, "900 K": 279}, "c": {"300 K": 638, "600 K": 372, "900 K": 258}}, "undoped_conductivity_over_relaxation_time_1e18_per_ohm_m_s": {"300 K": null, "600 K": 0.2, "900 K": 1.1}, "undoped_conductivity_over_relaxation_time_by_axis_1e18_per_ohm_m_s": {"a": {"300 K": null, "600 K": 0.35, "900 K": 2.0}, "b": {"300 K": 0.0014, "600 K": 0.14, "900 K": 0.79}, "c": {"300 K": 0.0013, "600 K": 0.12, "900 K": 0.64}}, "undoped_carriers_of_each_sign_per_cm3": {"300 K": 7800000000000000.0, "600 K": 7.8e+17, "900 K": 4.8e+18}, "fermi_level_above_the_conduction_band_bottom_eV": {"300 K": [-0.07, 0.0, 0.13, 0.48], "600 K": [-0.16, -0.06, 0.11, 0.47], "900 K": [-0.19, -0.12, 0.08, 0.45]}, "conductivity_mass_in_electron_masses": {"300 K": [null, null, 0.19, 0.26], "600 K": [0.18, 0.19, 0.19, 0.27], "900 K": [0.2, 0.2, 0.21, 0.29]}, "seebeck_mass_in_electron_masses": {"300 K": [null, null, 0.49, 1.1], "600 K": [0.54, 0.53, 0.51, 0.97], "900 K": [0.55, 0.55, 0.56, 0.92]}, "highest_power_factor_over_relaxation_time_1e10_W_per_m_K2_s": {"300 K": null, "600 K": 36, "900 K": 64}, "doping_at_that_power_factor_per_cm3": {"300 K": null, "600 K": 8e+20, "900 K": 8e+20}, "seebeck_coefficient_at_that_power_factor_microvolt_per_K": {"300 K": null, "600 K": -65, "900 K": -89}, "with_a_coefficient_of_at_least_100_microvolt_per_K": {"highest_power_factor_over_relaxation_time_1e10_W_per_m_K2_s": {"300 K": null, "600 K": 23, "900 K": 61}, "doping_at_that_power_factor_per_cm3": {"300 K": null, "600 K": 7e+19, "900 K": 5e+20}, "seebeck_coefficient_at_that_power_factor_microvolt_per_K": {"300 K": null, "600 K": -151, "900 K": -100}}, "gap_of_these_bands_eV": 0.37}, "structure": {"cell": {"a": 12.256, "b": 4.429, "c": 4.748}, "sites": [["Sn", "4c", 0.12, 0.25, 0.0922], ["Te", "4c", 0.358, 0.25, 0.0112]], "relaxed_in": "r²SCAN+rVV10", "starting_structure": "a calculated one from the Open Quantum Materials Database"}, "ground_state": {"method": "r²SCAN+rVV10", "program": "dft", "energy_above_hull_meV_per_atom": 13, "magnetic_order": "none"}, "notes_on_the_results": {"notes": ["The bands are r²SCAN's, corrected by a fit to HSE06's own levels at 38 k-points. Near the edges the fit misses a point that is left out of it by about 3 meV, on average.", "The bands have a gap of 0.37 eV, against a gap of 0.22 eV in r²SCAN with spin–orbit coupling.", "The sums count the calculated bands' states within 1.2 eV of the band edges, with BoltzTraP2's limit on the Fermi function's argument (fd._FD_XMAX) set to 60. For the second set, our script finds the mean squared velocity at each energy in bins of 0.005 meV, on up to eight randomly shifted k-meshes.", "BoltzTraP2 interpolated the bands from 2,506 k-points that symmetry leaves distinct, and misses further points near the edges by about 3 meV. The crystal's lattice planes lie up to 12.3 Å apart, so each k-point near a band edge was put on a line of 12 across the zone, at right angles to those planes. As a check, the sums were repeated with lines of half as many, and with a Fourier series that is smoother from one line to the next, each time with other random shifts. That changes the given tables of Seebeck coefficients and conductivities by 5% or less, with a coefficient's size taken as at least 86 μV/K and at most 500. Any that it changes by over 5%, or doesn't give, is null, as is an axis's coefficient wherever its conductivity is. So is any mass or power factor that rests on one, or itself changes by over 10%, or whose best doping isn't settled.", "The undoped crystal's own electrons and holes change the coefficient by 10 μV/K or more up to 10¹⁸ per cm³ at 600 K and up to 10¹⁹ at 900 K, and the second set's often at heavier doping and lower temperature too. Those values hang on the gap, and on giving electrons and holes the same relaxation time.", "The values without an axis are for grains of all orientations side by side. It can conduct under 5% as well along c as it does at best, so the coefficient there is of little use, and a few carriers of the other sign can set it.", "The highest power factor is sought among the dopings of 10¹⁷ to 10²¹ per cm³ that give the coefficient the carriers' own sign, and leave the Fermi level within 0.5 eV of the gap. At 600 and 900 K its coefficient is under 100 μV/K in size, so the carriers' own conduction of heat would leave a poor thermoelectric.", "The remaining notes are on the crystal's structure and ground state.", "The crystal lies 13 meV per atom above another structure of this formula, a measured one (COD 4031692) in space group Fm-3m.", "In r²SCAN+rVV10, a gap as narrow as this crystal's is often half the real one, or less."]}, "run_times": {"this_property": ["r²SCAN single point, 2 runs (8 atoms): 8 s (40 k-points) and 15 s (168 k-points) on 4 vCPUs (AMD EPYC).", "r²SCAN single point with band energies (8 atoms, 100 k-points, bands at 121 k-points): 8 s on 16 vCPUs (AMD EPYC).", "r²SCAN single point with band energies, 3 runs (8 atoms, 100 k-points): from 12 s (bands at 26 k-points) to 14 s (bands at 10 k-points) on 4 vCPUs, summing to 38 s.", "r²SCAN+SOC single point with band energies, 28 runs (8 atoms, 72 k-points): from 9 s (bands at 4 k-points) to 1.7 min (bands at 116 k-points) on 16 vCPUs, summing to 18 min.", "Gaussian-process model of a hybrid's correction to the bands, 3 runs: 2 s each on 4 vCPUs (AMD EPYC), summing to 6 s.", "HSE06+SOC single point with band energies, 2 runs (8 atoms, 18 k-points, light settings): 1.8 min (bands at 12 k-points) and 2.5 min (bands at 18 k-points) on 16 vCPUs (AMD EPYC).", "BoltzTraP2, band interpolation and Boltzmann transport, 3 runs (8 atoms, 9 bands): from 67 s to 95 s (both of those: 2,506 irreducible k-points) on 4 vCPUs (AMD EPYC), summing to 4.3 min.", "Together these used 6.4 vCPU-hours."]}}